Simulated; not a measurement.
{"material": "amorphous Si₄₁Al₃₈Ca₂₁ oxide", "nominal_atomic_percent": {"Al": 14.62, "Ca": 8.08, "O": 61.54, "Si": 15.77}, "how_its_cells_were_made": "The learned potential PET-MAD-S 1.6 cooled 6 melts of about 98 atoms (starting temperature 3600 to 4300 K) at 80 to 95 K/ps, with its pressure corrected to DFT's, to 45% of their starting temperature, and then to 300 K in a few ps. VASP, in r²SCAN+rVV10 without spin, then relaxed each glass's atoms and volume at 0 K. Springs kept the hot anions from pairing. So fast a quench leaves more disorder than a real glass has, and the composition may really crystallise or unmix.", "cell": "Number 5 of 6. One cell's values scatter about the glass's.", "atoms_in_the_cell": {"Al": 14, "Ca": 8, "O": 59, "Si": 15}, "structure": {"method": "A learned potential's quench, last relaxed in r²SCAN+rVV10 by our DFT code.", "cubic_cell_side_angstrom": 10.866, "positions_angstrom": {"Al": [[5.18, 7.73, 1.02], [9.35, 3.51, 8.11], [9.18, 9.38, 2.61], [3.34, 1.1, 2.92], [9.94, 6.94, 0.81], [4.53, 4.97, 5.53], [0.11, 6.0, 8.82], [1.21, 9.32, 3.69], [5.62, 1.44, 4.3], [3.01, 2.44, 5.85], [8.32, 2.52, 5.48], [3.82, 4.92, 2.53], [4.5, 0.51, 10.59], [5.15, 4.79, 0.14]], "Ca": [[8.77, 3.81, 0.17], [9.85, 10.5, 5.8], [2.0, 7.13, 0.95], [7.96, 9.99, 0.13], [4.29, 6.16, 8.27], [1.54, 7.52, 6.47], [5.77, 2.92, 7.62], [6.6, 9.66, 7.9]], "O": [[8.12, 4.21, 4.98], [0.8, 0.65, 0.67], [5.66, 7.99, 4.7], [3.91, 1.8, 4.47], [0.43, 5.52, 4.91], [10.21, 3.62, 6.6], [0.35, 6.66, 10.46], [4.48, 10.03, 9.44], [8.86, 2.29, 9.32], [6.28, 3.45, 0.38], [3.73, 6.56, 5.92], [8.45, 6.36, 6.47], [6.59, 2.12, 5.51], [4.64, 4.54, 3.92], [8.45, 6.09, 0.26], [1.95, 2.09, 2.54], [10.27, 2.54, 1.77], [2.2, 5.56, 2.7], [3.38, 0.18, 1.19], [10.41, 7.38, 7.83], [8.84, 1.43, 6.91], [9.46, 8.57, 1.09], [4.82, 6.02, 1.43], [2.03, 9.62, 10.23], [5.81, 10.59, 4.21], [5.27, 1.79, 2.52], [7.97, 7.49, 8.83], [2.8, 7.94, 8.37], [3.96, 3.69, 6.63], [6.15, 0.78, 0.36], [2.56, 10.58, 3.95], [5.12, 8.85, 2.3], [3.86, 7.84, 10.71], [7.76, 3.99, 7.54], [6.64, 8.03, 0.08], [6.14, 5.74, 9.83], [1.5, 7.63, 4.05], [10.72, 6.39, 2.32], [7.78, 2.39, 1.97], [6.6, 1.05, 8.32], [2.77, 0.85, 6.56], [3.75, 1.98, 10.04], [8.98, 0.16, 1.92], [3.83, 3.72, 1.23], [7.61, 8.94, 3.17], [10.38, 9.64, 3.78], [3.68, 9.23, 5.93], [5.43, 7.91, 7.37], [1.55, 9.22, 1.89], [8.59, 10.49, 9.0], [1.17, 5.34, 7.45], [1.16, 9.71, 5.76], [9.94, 4.67, 9.23], [9.17, 1.63, 4.17], [1.61, 3.33, 5.48], [3.7, 4.58, 9.85], [1.49, 3.16, 0.14], [8.5, 8.98, 6.7], [6.0, 5.29, 6.4]], "Si": [[0.93, 6.21, 3.52], [8.86, 7.6, 7.42], [4.68, 7.93, 5.96], [3.32, 8.88, 9.54], [2.61, 10.41, 5.64], [7.34, 6.79, 10.15], [1.9, 10.34, 0.8], [0.94, 2.14, 1.32], [7.59, 5.03, 6.25], [9.1, 1.62, 2.56], [6.08, 9.13, 3.58], [8.22, 1.07, 8.42], [6.3, 2.11, 1.31], [0.66, 4.42, 6.14], [3.09, 3.3, 10.68]]}}, "density": {"method": "The volume that VASP's r²SCAN+rVV10 gave after the learned potential's quench.", "known_error": "It was 4% from the measured density (root mean square) in 45 oxide glasses and dense films.", "g_per_cm3": 2.67}, "thermal_conductivity": {"method": "Calculated by the harmonic theory of Allen and Feldman, in r²SCAN+rVV10 without spin, by our plane-wave PAW DFT code. That relaxed the cell's atoms again at its volume, to 0.003 eV/Å, and found its force constants by perturbation theory, at 500 eV and Γ. They were interpolated to 4×4×4 wavevectors, with the long-ranged forces of the Born charges. A mode's diffusivity sums its couplings to the others by the heat flux, and we gave that sum's delta function a Gaussian's standard deviation of 1.5 meV, which is four spacings of the lower half of the modes. The modes have Bose–Einstein statistics, and the structure is frozen at every temperature. Anharmonicity, the long free paths of sound waves, any electrons' heat and a film's interfaces are left out.", "known_error": "It usually reads low, and it failed its check on films. For about 55 bulk oxide glasses at room temperature, it gave a median 0.8 of the measured value, and 0.65 to 1.1 for eight in ten. About a quarter of those were measured as diffusivities, which we multiplied by our own heat capacities. For 19 oxide and nitride films the median was 0.8 too, but that range was 0.5 to 1.6, and it predicted the changes between one laboratory's films no better than assuming none. In–Zn and In–Ga–Zn oxides read 0.45 to 0.75, and no oxide of Hf or Zr could be checked. Other temperatures are nearly unchecked, and the cold values can be much lower still, as Si₃N₄'s was at 100 K.", "cautions": ["Some of these results are doubtful; see the notes after them."], "at_300_k_w_per_m_k": 0.941, "along_x_y_and_z_at_300_k_w_per_m_k": [0.915, 1.07, 0.842], "by_temperature_w_per_m_k": {"100 K": 0.478, "150 K": 0.66, "200 K": 0.786, "250 K": 0.875, "300 K": 0.941, "400 K": 1.03, "500 K": 1.08, "600 K": 1.11}, "notes_on_the_results": {"cautions": ["In this cell, some interpolated modes away from Γ are imaginary, and are left out.", "In this cell, halving or doubling the Gaussian changes the value at 100 K by 13%."]}}, "dielectric_response": {"method": "Perturbation theory in r²SCAN+rVV10 by our DFT code, on a shifted 2×2×2 mesh, with the ions' part from the harmonic modes at Γ. One soft mode can dominate that part in a cell.", "known_error": "These weren't themselves checked against measurements. In 356 oxide cells both constants were a median 2% above those of a method in VASP, whose static constant erred by about 25% against measured oxides. That one was 1.6 to 1.8 times too high for five of nine films with much La or Zr, and only 0.4 to 0.6 of the four highest measured constants, those of Nb₂O₅, SrTa₂O₆, LaLuO₃ and a bismuth borate.", "electronic_dielectric_constant": 2.51, "static_dielectric_constant": 7.44, "mean_born_charges_e": {"Al": 2.64, "Ca": 2.35, "O": -1.73, "Si": 3.1}}, "run_times": ["r²SCAN+rVV10 relaxation, perturbation theory with a field and Allen–Feldman sums in our DFT code (96 atoms): 432 s on 16 vCPUs (AMD EPYC)."]}